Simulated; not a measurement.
{"material": "Pt(001) on ZrSiO₄(100) (zircon structure)", "family": "metal films on oxides and halides", "design": {"metal": "Pt(001)", "substrate": "ZrSiO4(100)"}, "interface": "Pt(001) on ZrSiO₄(100) (zircon structure)", "metal_structure": "fcc", "model": "A clean film on a clean face, at 0 K. It is strained to a common cell with at least six of its atoms to a layer, and never to a smaller one or a multiple of that, even where the two lattices match, so it usually meets the face at many different sites. The work of adhesion is the work to part them, or twice the metal's surface energy if that is less. The contact angle follows from it by the Young–Dupré equation.", "method": "r²SCAN+rVV10 with PAW at 450 eV, in the DFT code. The learned potential PET-MAD searched for the face's reconstruction and the film's placing, and DFT relaxed the lowest that it found, with the ceramic's lower half held and the film's outer layers rigid. There is no dipole correction. Each material's crystal and surface energy, and an insulator's band edges, were calculated once beforehand, and aren't among this design's timed runs.", "check_against_measurements": {"summary": "The work of adhesion was compared with published wetting, mostly read at second hand (Harding 1970, Ogino 1973, Li 1992, Gladkikh 2015, and others). Nearly all is of liquid drops, whose works were divided by 0.78, the median ratio of the liquids' measured tensions to the calculated surface energies. On 46 pairs, changes were 0.73 J/m² off, against 0.84 for predicting none, but changes of substrate alone were no better than predicting none, and Fe, Co and Ni on silica came out about 1 J/m² too low. So the least change is supported only for a change of metal. A single contact angle, fitted to all pairs, does better, at 0.60. Pairs that reacted in the laboratory were left out, though some are allowed here, such as Ti on MgO. The angle was not scored, and the height and the barrier are unchecked. Three pairs that were found later, on Y₂O₃ and BaTiO₃, were missed by 0.4 to 0.6 J/m², and leave those figures nearly as they are. Only 16 of the listed crystals were compared, so the rest are unchecked, as are films of Sb, Bi and compounds.", "properties": {"work of adhesion": {"bar": "missed, with an error in a change of 0.73 J/m² where at most 0.45 was allowed, and 73% of signs right where 80% were needed", "least_change_taken_as_resolved": "0.8 J/m²"}}, "failed": {"a work of adhesion's change between two substrates": "an error in a change of 0.68 J/m², against a bar of 0.45 and 0.60 for predicting no change"}}, "warnings": ["To fit the cell, the film is strained by over 7% in one direction, far more than a thick film would hold. The work to part is that strained film's, while the metal's surface energy, which sets the contact angle and caps the work of adhesion, is the unstrained one."], "work_of_adhesion_J_per_m2": 1.13, "work_to_part_J_per_m2": 1.13, "work_to_part_before_sides_relax_J_per_m2": 1.53, "work_to_part_by_PET_MAD_J_per_m2": 0.6, "contact_angle_degrees": 123, "metal_surface_energy_J_per_m2": 2.5, "ceramic_surface_energy_mean_of_both_faces_J_per_m2": 1.28, "first_layer_above_highest_ceramic_atom_angstrom": 1.88, "first_layer_to_nearest_ceramic_atom": {"Pt–O": {"least_angstrom": 2.07, "mean_angstrom": 2.74}, "Pt–Zr": {"least_angstrom": 3.07, "mean_angstrom": 3.63}, "Pt–Si": {"least_angstrom": 3.15, "mean_angstrom": 3.6}}, "area_angstrom2": 79.1, "film_principal_strains": [0.0776, -0.0479], "angle_as_laid_between_film_shortest_in_plane_bond_and_face_shortest_repeat_degrees": 0.0, "k_mesh": [4, 2, 1], "electron_barrier_with_HSE06_edges_eV": 2.87, "ceramic_HSE06_gap_on_its_mesh_eV": 6.51, "barrier_range_over_the_middle_atoms_eV": 0.37, "barrier_definition": "The bulk's HSE06 conduction edge, lined up on the electrostatic potential at the slab's middle atoms, less the slab's r²SCAN+rVV10 Fermi level. The range is the span of those atoms' line-ups. That span is between single sites of a thin, relaxed slab, and isn't the mean's error. In 101 test designs the innermost atoms alone moved the mean by at most about 0.25 eV.", "bulk_HSE06_and_r2SCAN_edges_seconds_on_16_CPUs": 24, "structure_relaxed_by_PET_MAD": {"cell_angstrom": [[5.982, 0.0, 0.0], [0.0, 13.215, 0.0], [0.0, 0.0, 27.697]], "elements": ["O", "O", "O", "O", "Zr", "Zr", "Si", "Si", "O", "O", "O", "O", "Zr", "Zr", "Si", "Si", "O", "O", "O", "O", "O", "O", "O", "O", "O", "O", "O", "O", "Zr", "Zr", "Si", "Si", "O", "O", "O", "O", "Zr", "Zr", "Si", "Si", "O", "O", "O", "O", "O", "O", "O", "O", "O", "O", "O", "O", "Zr", "Zr", "Si", "Si", "O", "O", "O", "O", "Zr", "Zr", "Si", "Si", "O", "O", "O", "O", "O", "O", "O", "O", "Pt", "Pt", "Pt", "Pt", "Pt", "Pt", "Pt", "Pt", "Pt", "Pt", "Pt", "Pt", "Pt", "Pt", "Pt", "Pt", "Pt", "Pt", "Pt", "Pt", "Pt", "Pt", "Pt", "Pt", "Pt", "Pt", "Pt", "Pt", "Pt", "Pt", "Pt", "Pt", "Pt", "Pt", "Pt", "Pt", "Pt", "Pt", "Pt", "Pt"], "positions_angstrom": [[2.499, 1.65, 5.501], [2.499, 8.258, 5.501], [3.483, 4.954, 5.5], [3.483, 11.562, 5.5], [5.163, 4.954, 6.722], [5.163, 11.561, 6.722], [3.704, 1.65, 6.563], [3.704, 8.258, 6.563], [4.842, 2.841, 6.546], [4.842, 9.449, 6.546], [4.843, 0.46, 6.547], [4.843, 7.068, 6.547], [0.819, 1.65, 6.723], [0.819, 8.258, 6.723], [2.278, 4.953, 6.563], [2.278, 11.56, 6.563], [1.141, 6.144, 6.547], [1.141, 12.751, 6.547], [1.14, 3.763, 6.546], [1.14, 10.371, 6.546], [2.723, 1.651, 7.91], [2.723, 8.258, 7.91], [3.261, 4.954, 7.909], [3.261, 11.562, 7.909], [5.646, 4.955, 8.768], [5.646, 11.562, 8.768], [0.336, 1.653, 8.768], [0.336, 8.26, 8.768], [2.243, 1.652, 9.986], [2.243, 8.259, 9.986], [0.748, 4.956, 9.986], [0.748, 11.563, 9.986], [1.818, 6.174, 9.986], [1.818, 12.781, 9.986], [1.818, 3.737, 9.986], [1.818, 10.345, 9.986], [3.739, 4.956, 9.986], [3.739, 11.563, 9.986], [5.235, 1.652, 9.986], [5.235, 8.259, 9.986], [4.164, 2.87, 9.986], [4.164, 9.478, 9.986], [4.164, 0.434, 9.986], [4.164, 7.041, 9.986], [5.668, 4.966, 11.231], [5.663, 11.562, 11.218], [0.319, 1.656, 11.217], [0.313, 8.252, 11.232], [2.669, 1.672, 12.056], [2.668, 8.225, 12.095], [3.314, 4.997, 12.094], [3.312, 11.547, 12.057], [5.24, 4.946, 13.316], [5.244, 11.57, 13.296], [3.74, 1.646, 13.272], [3.724, 8.276, 13.332], [4.824, 2.856, 13.3], [4.824, 9.475, 13.302], [4.827, 0.442, 13.268], [4.805, 7.053, 13.396], [0.737, 1.65, 13.291], [0.741, 8.274, 13.317], [2.255, 4.944, 13.328], [2.24, 11.574, 13.272], [1.177, 6.168, 13.391], [1.155, 12.78, 13.265], [1.155, 3.746, 13.294], [1.155, 10.366, 13.3], [2.599, 1.607, 14.424], [2.596, 8.389, 14.496], [3.384, 4.836, 14.491], [3.38, 11.621, 14.426], [6.001, 9.272, 16.359], [5.984, 6.637, 16.422], [5.966, 4.002, 16.358], [6.057, 1.355, 16.34], [5.911, 11.917, 16.329], [9.13, 9.281, 16.403], [8.98, 6.63, 16.582], [8.814, 3.985, 16.401], [9.26, 1.34, 16.357], [8.69, 11.936, 16.356], [7.452, 10.604, 18.316], [7.466, 7.975, 18.334], [7.434, 5.31, 18.356], [7.523, 2.668, 18.279], [7.492, 0.025, 18.296], [4.442, 10.603, 18.275], [4.535, 7.959, 18.356], [4.502, 5.293, 18.335], [4.513, 2.664, 18.314], [4.479, 0.029, 18.298], [5.986, 9.279, 20.234], [5.986, 6.636, 20.234], [5.986, 3.993, 20.234], [5.986, 1.35, 20.234], [5.986, 11.922, 20.234], [8.977, 9.279, 20.234], [8.977, 6.636, 20.234], [8.977, 3.993, 20.234], [8.977, 1.35, 20.234], [8.977, 11.922, 20.234], [7.481, 10.6, 22.197], [7.481, 7.957, 22.197], [7.481, 5.314, 22.197], [7.481, 2.672, 22.197], [7.481, 0.029, 22.197], [4.49, 10.6, 22.197], [4.49, 7.957, 22.197], [4.49, 5.314, 22.197], [4.49, 2.672, 22.197], [4.49, 0.029, 22.197]]}, "structure_relaxed_by_DFT": {"cell_angstrom": [[5.982, 0.0, 0.0], [0.0, 13.215, 0.0], [0.0, 0.0, 27.697]], "elements": ["O", "O", "O", "O", "Zr", "Zr", "Si", "Si", "O", "O", "O", "O", "Zr", "Zr", "Si", "Si", "O", "O", "O", "O", "O", "O", "O", "O", "O", "O", "O", "O", "Zr", "Zr", "Si", "Si", "O", "O", "O", "O", "Zr", "Zr", "Si", "Si", "O", "O", "O", "O", "O", "O", "O", "O", "O", "O", "O", "O", "Zr", "Zr", "Si", "Si", "O", "O", "O", "O", "Zr", "Zr", "Si", "Si", "O", "O", "O", "O", "O", "O", "O", "O", "Pt", "Pt", "Pt", "Pt", "Pt", "Pt", "Pt", "Pt", "Pt", "Pt", "Pt", "Pt", "Pt", "Pt", "Pt", "Pt", "Pt", "Pt", "Pt", "Pt", "Pt", "Pt", "Pt", "Pt", "Pt", "Pt", "Pt", "Pt", "Pt", "Pt", "Pt", "Pt", "Pt", "Pt", "Pt", "Pt", "Pt", "Pt", "Pt", "Pt"], "positions_angstrom": [[2.499, 1.65, 5.501], [2.499, 8.258, 5.501], [3.483, 4.954, 5.5], [3.483, 11.562, 5.5], [5.163, 4.954, 6.722], [5.163, 11.561, 6.722], [3.704, 1.65, 6.563], [3.704, 8.258, 6.563], [4.842, 2.841, 6.546], [4.842, 9.449, 6.546], [4.843, 0.46, 6.547], [4.843, 7.068, 6.547], [0.819, 1.65, 6.723], [0.819, 8.258, 6.723], [2.278, 4.953, 6.563], [2.278, 11.56, 6.563], [1.141, 6.144, 6.547], [1.141, 12.751, 6.547], [1.14, 3.763, 6.546], [1.14, 10.371, 6.546], [2.723, 1.651, 7.91], [2.723, 8.258, 7.91], [3.261, 4.954, 7.909], [3.261, 11.562, 7.909], [5.646, 4.955, 8.768], [5.646, 11.562, 8.768], [0.336, 1.653, 8.768], [0.336, 8.26, 8.768], [2.243, 1.652, 9.986], [2.243, 8.259, 9.986], [0.748, 4.956, 9.986], [0.748, 11.563, 9.986], [1.818, 6.174, 9.986], [1.818, 12.781, 9.986], [1.818, 3.737, 9.986], [1.818, 10.345, 9.986], [3.739, 4.956, 9.986], [3.739, 11.563, 9.986], [5.235, 1.652, 9.986], [5.235, 8.259, 9.986], [4.164, 2.87, 9.986], [4.164, 9.478, 9.986], [4.164, 0.434, 9.986], [4.164, 7.041, 9.986], [5.662, 4.966, 11.218], [5.658, 11.559, 11.206], [0.325, 1.656, 11.206], [0.321, 8.251, 11.219], [2.67, 1.672, 12.033], [2.669, 8.23, 12.07], [3.314, 4.989, 12.068], [3.313, 11.543, 12.034], [5.236, 4.944, 13.313], [5.245, 11.574, 13.296], [3.742, 1.646, 13.244], [3.734, 8.275, 13.297], [4.82, 2.86, 13.274], [4.828, 9.476, 13.27], [4.824, 0.439, 13.232], [4.808, 7.049, 13.357], [0.738, 1.645, 13.295], [0.748, 8.274, 13.313], [2.248, 4.944, 13.294], [2.241, 11.574, 13.246], [1.175, 6.17, 13.356], [1.158, 12.78, 13.231], [1.155, 3.743, 13.265], [1.164, 10.359, 13.279], [2.599, 1.604, 14.396], [2.602, 8.362, 14.467], [3.381, 4.855, 14.462], [3.384, 11.621, 14.398], [5.965, 9.265, 16.314], [5.98, 6.631, 16.337], [5.995, 3.996, 16.31], [5.994, 1.348, 16.269], [5.969, 11.912, 16.27], [9.137, 9.28, 16.367], [8.974, 6.628, 16.511], [8.799, 3.979, 16.364], [9.227, 1.334, 16.34], [8.719, 11.927, 16.34], [7.453, 10.594, 18.246], [7.455, 7.97, 18.247], [7.436, 5.308, 18.284], [7.496, 2.656, 18.217], [7.471, 0.027, 18.226], [4.466, 10.602, 18.217], [4.525, 7.95, 18.284], [4.505, 5.287, 18.247], [4.509, 2.664, 18.245], [4.492, 0.017, 18.228], [5.98, 9.272, 20.126], [5.98, 6.629, 20.126], [5.98, 3.986, 20.126], [5.98, 1.343, 20.126], [5.98, 11.915, 20.126], [8.972, 9.272, 20.126], [8.972, 6.629, 20.126], [8.972, 3.986, 20.126], [8.972, 1.343, 20.126], [8.972, 11.915, 20.126], [7.476, 10.593, 22.088], [7.476, 7.95, 22.088], [7.476, 5.307, 22.088], [7.476, 2.664, 22.088], [7.476, 0.022, 22.088], [4.485, 10.593, 22.088], [4.485, 7.95, 22.088], [4.485, 5.307, 22.088], [4.485, 2.664, 22.088], [4.485, 0.022, 22.088]]}, "run_times": ["search of a film's placings with PET-MAD (112 atoms): 101 s on 16 vCPUs (AMD EPYC).", "r²SCAN+rVV10 relaxation of a slab, 5 runs (40 to 112 atoms): 52 to 324 s each on 16 vCPUs (AMD EPYC, Intel Xeon).", "r²SCAN+rVV10 levels of a slab (112 atoms): 100 s on 16 vCPUs (AMD EPYC)."]}